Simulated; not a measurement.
{"formula": "Sr2MnAs2", "space_group": "Cmc2_1", "property": "magnetic ordering temperature, exchange couplings and magnons", "method": {"name": "r²SCAN linear response, with a classical Monte Carlo", "program": "The DFT code and UppASD 6.0.2", "known_error": "On insulators it came within a fifth of the measured ordering temperature for 10 of 16 in our first test, but within a quarter for only 3 of 11 in a second, where it gave 0.5 to 5 times the measured one."}, "notes": ["The spins are turned slightly, with all the electrons free to relax, and the energy is mapped on E = −Σ J e·e over pairs of unit vectors, so a positive J favours parallel spins.", "The response is on a k-mesh of 36 points, with 212 empty bands and a smearing of 0.05 eV.", "The Curie–Weiss temperature is much rougher than an ordering temperature, and can have the wrong sign where couplings compete.", "A coupling's neighbours are the number of such pairs that an atom of its first site has, on average.", "With the same couplings, quantum spins S would have mean-field and Curie–Weiss temperatures (S + 1)/S times as large as these classical ones.", "For Cr, Mn, Fe and Ni, r²SCAN's couplings are about 1.1 to 1.7 times too strong (judging by Alaei et al., arXiv:2504.15764). Classical spins order too low, which partly hides that in the temperature.", "The remaining notes are on the crystal's structure and ground state.", "Without a U, the gap in r²SCAN+rVV10 of a compound with moments on an open d shell can be several times too narrow.", "r²SCAN+rVV10 can choose the wrong magnetic order, or give one to a crystal that really has none."], "caution": "Some of these results are doubtful; see the notes after them.", "structure": {"cell": {"a": 4.381, "b": 16.421, "c": 7.649}, "sites": [["Sr", "4a", 0, 0.0361, 0], ["Sr", "4a", 0, 0.2063, 0.331], ["Mn", "4a", 0, 0.4076, 0.1433], ["As", "4a", 0, 0.1663, 0.7215], ["As", "4a", 0, 0.44, 0.7976]], "relaxed_in": "r²SCAN+rVV10", "starting_structure": "a calculated one from the Alexandria database"}, "values": {"neel_temperature_K": 66, "mean_field_temperature_K": 223, "curie_weiss_temperature_K": -279, "model_keeps_the_order": true, "magnon_bandwidth_meV": 24, "fastest_magnon_speed_km_per_s": 13, "mean_spins_with_what_they_induce_μB": {"Mn": 4.83}, "chief_couplings": [{"pair": "Mn–Mn", "distance_Å": 4.38, "neighbours": 2, "spins": "opposed", "J_meV": -20.1}, {"pair": "Mn–Mn", "distance_Å": 4.88, "neighbours": 2, "spins": "opposed", "J_meV": -10.8}, {"pair": "Mn–Mn", "distance_Å": 6.56, "neighbours": 4, "spins": "parallel", "J_meV": -0.9}, {"pair": "Mn–Mn", "distance_Å": 6.8, "neighbours": 4, "spins": "half opposed", "J_meV": -0.46}, {"pair": "Mn–Mn", "distance_Å": 8.5, "neighbours": 4, "spins": "half opposed", "J_meV": -0.6}]}, "ground_state": {"method": "r²SCAN+rVV10", "program": "dft", "energy_above_hull_meV_per_atom": 30, "magnetic_order": "antiferromagnetic"}, "notes_on_the_results": {"notes": ["In this calculation it is an insulator.", "All of one atom's couplings add up to: Mn +57.7 meV. In such a sum each counts as positive where it favours this order. The model fades them out between 7 and 14 Å, and each sum is of the faded ones, though the chief couplings are given whole. In the model, parallel spins lie 65 meV per spin above this order, with the structure held.", "In the model this order is stable against every small turn, so no spiral, canting or other order lies lower.", "In one direction its order has next to no stiffness, since its layers or chains are hardly coupled or since couplings cancel, and a lone layer or chain of such spins never quite orders. So the Monte Carlo's figure is only an estimate: the temperature at which the order spreads across the finite sample that was simulated, or across one of its layers. Whether and where the real crystal orders would depend on its anisotropy and on quantum fluctuations, which are left out.", "The magnons are from linear spin-wave theory without anisotropy. The long waves' speed in the slowest direction couldn't be settled.", "The remaining notes are on the crystal's structure and ground state.", "The crystal lies 30 meV per atom above another structure of this formula, one from Alexandria in space group Ibam."]}, "run_times": {"this_property": ["r²SCAN single point (20 atoms, 24 k-points, spin-polarised, light settings): 10 s on 16 vCPUs (AMD EPYC).", "r²SCAN single point with exchange couplings (20 atoms, 36 k-points, spin-polarised): 7.0 min on 16 vCPUs (AMD EPYC).", "UppASD, classical Heisenberg Monte Carlo temperature scan with the model's ground state and spin waves (4 spins and 172 couplings per cell, supercells of some thousands of spins): 43 s on 16 vCPUs (AMD EPYC).", "Together these used 2.1 vCPU-hours."]}}